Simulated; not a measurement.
{"formula": "Ba4MnRuO8", "space_group": "Cmmm", "property": "core-level shift in X-ray photoemission", "of": {"line": "Ba 3d", "reference": "barium, in space group 229"}, "method": {"name": "r²SCAN without a U or spin–orbit coupling, with a core electron taken out of one atom in a supercell of 112 atoms, and the valence electrons relaxed (ΔSCF). Our own script subtracts the reference crystal's result", "program": "VASP 6.6.1, with our DFT code and pydefect 0.10.1 for a charged supercell's images", "known_error": "Our only tests on magnets were ten lines of Fe, Co, Ni, NiO, Co₃Sn₂S₂, CuBi₂O₄ and VN (to which r²SCAN gives moments), of which divalent Cu's lay 1.5 eV below the measured one, and the others from 0.7 below to 0.4 above, while in ionic oxides without moments most lines were about 1 eV too high."}, "notes": ["The hole leaves the supercell charged. The screening part includes a correction of +0.28 eV for its periodic images, with the electrons' permittivity of 5.6 to 6.2 that our DFT code gives in PBEsol+U.", "Counted from the valence band's top, as the known error's measurements of such crystals are too, a shift tells as much of that top as of the atom's charge. Counted from the Fermi level, as most spectra are, the line would lie higher by up to that top's real distance from the conduction band. The top is r²SCAN's, whose error differs between kinds of state, so a small shift between two crystals with unlike tops may be the functional's.", "The sites of Ba are numbered as the structure lists them, and a value without a site is the mean over its atoms.", "A positive shift is a higher binding energy than the reference's. The initial-state part is from the level's depth in the ground state, and the screening part is positive where the hole is screened less well than in the reference. Satellites, vibrations and surfaces are left out.", "The level's depth is from the crystal's own cell, and the screening part from two runs of the supercell with the same settings, with the hole and without. There the hole's atom is a species of its own, and the others may have softer PAW files.", "The reference was calculated at its measured structure.", "The remaining notes are on the crystal's structure and ground state.", "r²SCAN+U can choose the wrong magnetic order, or give one to a crystal that really has none."], "caution": "The crystal's structure or ground state is in some doubt; see the notes after the results.", "structure": {"cell": {"a": 5.75, "b": 13.087, "c": 5.748}, "sites": [["Ba", "4i", 0, 0.3557, 0], ["Ba", "4j", 0, 0.1425, 0.5], ["Mn", "2a", 0, 0, 0], ["Ru", "2c", 0.5, 0, 0.5], ["O", "4i", 0, 0.1476, 0], ["O", "4j", 0, 0.3477, 0.5], ["O", "8o", 0.2593, 0, 0.2587]], "relaxed_in": "r²SCAN+U (U = 1.7 eV on Mn)", "starting_structure": "a guess, made by putting other elements into another crystal's structure, and relaxing or resizing it with learned potentials"}, "values": {"binding_energy_from_the_valence_band_top_eV": 779.25, "binding_energy_shift_eV": -1.25, "initial_state_part_eV": -2.83, "screening_part_eV": 1.58, "binding_energy_from_the_valence_band_top_by_site_eV": {"Ba1": 779.27, "Ba2": 779.23}, "binding_energy_shift_by_site_eV": {"Ba1": -1.23, "Ba2": -1.27}, "initial_state_part_by_site_eV": {"Ba1": -2.81, "Ba2": -2.85}, "screening_part_by_site_eV": {"Ba1": 1.58, "Ba2": 1.58}, "counted_from": "the valence band's top", "reference_counted_from": "the Fermi level"}, "ground_state": {"method": "r²SCAN+U", "program": "our DFT code", "energy_above_hull_meV_per_atom": 0, "magnetic_order": "antiferromagnetic", "kind_of_order_is_decided_in_this_method": false}, "notes_on_the_results": {"notes": ["The spins were started in the crystal's antiferromagnetic order, but without its U. The reference, barium, is calculated with no moments allowed, so any shift includes what the moments themselves do.", "The remaining notes are on the crystal's structure and ground state.", "The magnetic order is undecided, since the lowest states are too close to rank with confidence.", "The crystal has moments on Ru, which has no U, and in our tests on such compounds the gap in r²SCAN+U was typically a third of HSE06's.", "The ground state leaves out spin–orbit coupling, which is strong on Ru, and can change or remove the moments, and with them the order and any gap."]}, "run_times": {"this_property": ["Our DFT code, PBEsol+U DFPT permittivity and Born charges with their ground state (28 atoms, 72 k-points, further k-points of its own for the field's response, spin-polarised): 2.4 min on 16 vCPUs (Intel Xeon).", "pydefect, image-charge correction: 1 s on 4 vCPUs (Intel Xeon).", "Its runs, timed or not, include those on its reference."]}}